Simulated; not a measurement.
{"formula": "Ba3Bi2(PO4)4", "space_group": "C2/c", "property": "point defect", "of": {"defect": "F on O's site", "site": ["O", "8f", 0.0737, 0.0889, 0.0467]}, "method": {"name": "HSE06 supercell at one k-point, with the atoms held where r²SCAN left them after a search in PBEsol, and corrected for its size", "program": "VASP 6.6.1, with our DFT code for the band gap and the permittivities, and pydefect 0.10.1 for the correction"}, "notes": ["Only the nearest neighbours are listed, so longer bonds may be left out.", "In such a compound of Bi, HSE06's gap may be too wide as well as too narrow, and the levels' depths err with it.", "The remaining notes are on the crystal's structure and ground state.", "With spin–orbit coupling a gap in r²SCAN is usually too narrow, so it needn't be nearer the real one than the gap without."], "caution": "Some of these results are doubtful; see the notes after them.", "structure": {"cell": {"a": 20.474, "b": 8.804, "c": 8.739, "beta": 109.99}, "sites": [["Ba", "4e", 0, 0.0548, 0.25], ["Ba", "8f", 0.2166, 0.0622, 0.7744], ["Bi", "8f", 0.0812, 0.4418, 0.6843], ["P", "8f", 0.1112, 0.2127, 0.9876], ["P", "8f", 0.1447, 0.3061, 0.4508], ["O", "8f", 0.0651, 0.319, 0.4031], ["O", "8f", 0.0737, 0.0889, 0.0467], ["O", "8f", 0.0795, 0.3736, -0.0034], ["O", "8f", 0.0949, 0.1934, 0.7987], ["O", "8f", 0.1695, 0.4263, 0.3517], ["O", "8f", 0.1733, 0.358, 0.6347], ["O", "8f", 0.1708, 0.1485, 0.4386], ["O", "8f", 0.1896, 0.2079, 0.0731]], "relaxed_in": "r²SCAN", "starting_structure": "a measured one from the Crystallography Open Database"}, "values": {"host_band_gap_eV": 5.54, "stable_charges": [1, -1], "transition_levels": [{"charges": "+1/-1", "above_valence_band_eV": 4.06, "below_conduction_band_eV": 1.48}]}, "ground_state": {"method": "r²SCAN", "program": "our DFT code", "energy_above_hull_meV_per_atom": 0, "magnetic_order": "none"}, "notes_on_the_results": {"notes": ["Charges from +1 to −1 were calculated, in a supercell of 100 atoms whose images lie 11.1 Å apart. There, at one mean-value k-point, away from Γ, VASP relaxed 13 defect structures with PBEsol, and then, with r²SCAN, the best at each charge that the defect held. A relaxation stops, often at its first step in the second functional, once it is predicted to gain under 4 meV more in the first or 8 meV in the second, and that gain is counted. One that runs out of steps may have up to 50 meV left. The size correction (after Kumagai and Oba) uses a static permittivity of 9 to 26 by axis. Of three sites it is on the one that is lowest at a charge of +1, by 0.29 and 0.62 eV in PBEsol. Its other charges were started only there, and on another site its levels may differ. Of the eight sites that O has, only three were calculated.", "VASP then ran HSE06 on four of the defect's structures and on the perfect cell, with the atoms held. Those are the states that were stable in r²SCAN or might become so, and the hybrid hasn't tested any other charge. The valence-band top is the perfect cell's highest level, moved by r²SCAN's step from its k-point to the true top, and the gap of 5.5 eV is HSE06's by our DFT code. These values leave out spin–orbit coupling, which narrows the ground state's gap by 0.78 eV.", "As the Fermi level rises through the gap, the defect's charge goes from +1 to −1. (+1/−1) lies 4.06 eV above the valence-band top and 1.48 eV below the conduction-band bottom. It takes more than one electron at once (negative U), and there the charge 0 lies 0.31 eV higher.", "Counting from the valence-band top, the study from r²SCAN's energies, in the same gap, has (+1/0) at 3.90 eV; (0/−1) unsettled at 4.30 eV. That study's energy at a charge of 0 isn't plain r²SCAN's, whose self-interaction tends to spread a carrier. The trapped electron's energy is taken from its orbital, as calculated in the same structure without that carrier.", "At a charge of +1, it has 1 P at 1.62 Å, where O had 1 P at 1.52 Å. At a charge of −1, it has 1 P at 1.65 Å, where O had 1 P at 1.52 Å, and one O atom has moved 1.0 Å off its site.", "With self-interaction taken out, the study in r²SCAN traps an electron 1.64 eV from the conduction-band bottom, at a charge of 0. Methods can differ by half an eV or more on such a carrier, even on one structure.", "The remaining notes are on the crystal's structure and ground state.", "The ground state's band edges weren't searched for again with spin–orbit coupling, so its gap with that may be too wide.", "Without spin–orbit coupling, a wide gap in r²SCAN of an oxide of Bi is typically within about 10% of the measured edge of absorption."], "on_the_method": {"known_error": "Twenty donors' levels were 0.13 eV from measured ones on average, but the eight deeper than 0.1 eV were 0.3 off and the worst 1.2."}}, "run_times": {"this_property": ["Our DFT code, r²SCAN single point (50 atoms, 16 k-points): 9 s on 16 vCPUs (AMD EPYC).", "Our DFT code, HSE06 single point with band energies (50 atoms, 9 k-points, bands at 2 k-points): 3.1 min on 16 vCPUs (AMD EPYC).", "Our DFT code, r²SCAN single point with band energies (50 atoms, 32 k-points, bands at 4 k-points): 10 s on 16 vCPUs (AMD EPYC).", "Our DFT code, r²SCAN DFPT Γ-point phonons, permittivity and Born charges with their ground state (50 atoms, 16 k-points, further k-points of its own for the field's response): 2.1 min on 16 vCPUs (AMD EPYC).", "pydefect, finite-size charge corrections, 23 runs: 2 to 6 s each on 4 vCPUs, summing to 64 s.", "Its runs, timed or not, include those on the perfect crystal, and the semilocal search for the defect's structures."]}}